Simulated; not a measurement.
{"formula": "Mg3Cu2Zn9", "space_group": "Immm", "property": "plasma frequency and Fermi velocity", "method": {"name": "r²SCAN", "program": "The DFT code and BoltzTraP2 26.3.1", "known_error": "In our tests on 28 metals, its plasma frequencies missed the measured ones by 13% in the median and were mostly too high, most of all in the magnets Fe and FeSn, at 1.7 and 2.6 times the measured."}, "notes": ["BoltzTraP2 interpolated the bands from 2900 irreducible k-points. The sums over the Fermi surface are at 300 K, without spin–orbit coupling. The plasma frequency is Drude's, unscreened. All electrons are taken to have one mean free path λ, which isn't calculated. Correlations that make electrons heavier are left out."], "caution": "The crystal's structure or ground state is in some doubt; see the notes after the results.", "structure": {"cell": {"a": 4.201, "b": 9.576, "c": 10.657}, "sites": [["Mg", "2a", 0, 0, 0], ["Mg", "4i", 0, 0, 0.2832], ["Cu", "4h", 0, 0.1431, 0.5], ["Zn", "2d", 0.5, 0, 0.5], ["Zn", "8l", 0, 0.2774, 0.1365], ["Zn", "8l", 0, 0.3677, 0.3715]], "relaxed_in": "r²SCAN", "starting_structure": "a calculated one from the Alexandria database"}, "values": {"plasma_frequency_eV": 6.76, "rms_fermi_velocity_1e5_m_per_s": 10.3, "resistivity_times_mean_free_path_1e-16_ohm_m2": 11.6, "lowest_plasma_frequency_eV": 6.01, "highest_plasma_frequency_eV": 7.66, "resistivity_times_mean_free_path_along_best_axis_1e-16_ohm_m2": 9.48, "resistivity_times_mean_free_path_along_worst_axis_1e-16_ohm_m2": 13.9}, "ground_state": {"method": "r²SCAN", "program": "dft", "energy_above_hull_meV_per_atom": 74, "magnetic_order": "none"}, "notes_on_the_results": {"notes": ["The plasma frequency is 7.66 eV along a, 6.50 along b and 6.01 along c, with a root mean square of 6.76. On their own k-mesh, these sums have 0.25 states per eV and atom at the Fermi level.", "The resistivity times λ is 9.48 × 10⁻¹⁶ Ω m² along a, 12.4 along b and 13.9 along c, with a harmonic mean of 11.6.", "The remaining notes are on the crystal's structure and ground state.", "The crystal's relaxation moved far from the starting structure."]}, "run_times": {"this_property": ["r²SCAN single point with band energies, 10 runs (14 atoms, 192 k-points): from 14 s (bands at 463 k-points) to 94 s (bands at 1,219 k-points) on 16 vCPUs, summing to 7.1 min.", "BoltzTraP2, band interpolation and Boltzmann transport, 5 runs (14 atoms): from 11 s (9 bands, 176 irreducible k-points) to 54 s (9 bands, 2,900 irreducible k-points) on 4 vCPUs (AMD EPYC), summing to 1.8 min.", "Together these used 2.0 vCPU-hours."]}}